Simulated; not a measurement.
{"material": "amorphous Sr₀.₉Y₀.₁O₁.₀₅ on 4H-SiC", "family": "amorphous insulators on GaN and silicon carbide", "design": {"channel": "4H-SiC", "host": "Sr", "guest": "Y", "share": 0.1, "nitrogen": 0}, "what": "one periodic stack of amorphous Sr₀.₉Y₀.₁O₁.₀₅ and 4H-SiC(0001), with two interfaces", "formula": "Sr41Y4C120H24O59Si120", "method": "Quenched from the melt with the learned potential PET-MAD, and partly relaxed in r²SCAN with the channel's inner planes held. The barriers use this stack's line-up, HSE06 edges for the channel, and dielectric-dependent PBE0 edges for the vibrating glass. The channel is two mirrored halves, whose backs are capped with hydrogen and face each other across a gap.", "check_against_measurements": {"summary": "Barriers for holes were compared with 18 photoemission values from three groups, mostly of simple oxides on GaN. A change of insulator within one group's values was 0.63 eV off, against 1.03 eV for predicting no change, but among the metal oxides alone it was hardly better than predicting no change. Barriers for electrons failed the same check (1.6 eV off, no better than no change), and oxynitrides, the interface's own dipole and the other properties are unchecked.", "properties": {"barrier for holes": {"bar": "missed, with an error in a change of 0.63 eV, where 0.5 was allowed and predicting no change gives 1.03", "least_change_taken_as_resolved": "0.65 eV"}}, "failed": {"barrier for electrons": "an error in a change of 1.63 eV, against a bar of 0.50 and 1.60 for predicting no change"}}, "known_limit": "Against 12 measured cases on GaN and SiC, ten of this method's conduction edges were within about 0.8 eV, as often high as low. MgO's was about 3 eV too low, and that of an oxide of Al and Ti 1.5 eV too high. So a change in the barrier for electrons between insulators was no better than predicting none.", "caveats": ["By our own rule, a cell is partly crystallised if its cations' strongest Bragg peak is over half a perfect crystal's. Glassy ones have 0.15 to 0.4 of it, and some lie between.", "The hybrid's gaps of these glasses can miss those of real films by about 2 eV either way. Silica's is 9.9 eV against a measured 8.9 (Afanas'ev and Stesmans, 2000), and MgO's barriers on GaN are 2.3 eV for holes and 0.1 for electrons, against a measured 1.2 and 2.8 (Supardan and colleagues, 2019)."], "quench_ps": 13.8, "partly_crystallised": false, "strongest_bragg_peak_of_the_cations": 0.285, "barriers_ev": {"electrons": -0.579, "holes": 1.781}, "r2scan_gap_at_one_k_point_ev": 1.161, "largest_force_left_ev_angstrom": 0.055, "structure_from_learned_potential": {"lattice_angstrom": [[9.228, 5.328, 0.0], [-9.228, 5.328, 0.0], [0.0, 0.0, 51.614]], "sites_fractional": [["Si", 0.9995, 0.5, 0.5309], ["Si", 0.1646, 0.8275, 0.532], ["Si", 0.0017, 0.0032, 0.5312], ["Si", 0.1701, 0.3436, 0.533], ["Si", 0.3473, 0.671, 0.5316], ["Si", 0.3305, 0.1686, 0.5328], ["Si", 0.503, 0.496, 0.5316], ["Si", 0.673, 0.8344, 0.5329], ["Si", 0.498, 0.0005, 0.5325], ["Si", 0.666, 0.3297, 0.533], ["Si", 0.8321, 0.664, 0.5217], ["Si", 0.8374, 0.1674, 0.5328], ["C", 0.1715, 0.6657, 0.5196], ["C", 0.3292, 0.9988, 0.52], ["C", 0.1672, 0.1716, 0.5197], ["C", 0.3391, 0.5017, 0.519], ["C", 0.5079, 0.8385, 0.5193], ["C", 0.5006, 0.3296, 0.5193], ["C", 0.6659, 0.6666, 0.5183], ["C", 0.835, 0.0004, 0.5193], ["C", 0.6683, 0.166, 0.52], ["C", 0.8314, 0.4965, 0.5182], ["C", 0.0009, 0.833, 0.5186], ["C", 0.0006, 0.3347, 0.5192], ["Si", 0.1685, 0.6666, 0.4827], ["Si", 0.3328, 0.9999, 0.483], ["Si", 0.1669, 0.1685, 0.4829], ["Si", 0.3337, 0.4996, 0.4827], ["Si", 0.5018, 0.8349, 0.4828], ["Si", 0.4993, 0.3316, 0.4828], ["Si", 0.6651, 0.6669, 0.4814], ["Si", 0.8331, 0.0007, 0.4827], ["Si", 0.6666, 0.1661, 0.4831], ["Si", 0.8325, 0.4978, 0.4813], ["Si", 0.0014, 0.8345, 0.4814], ["Si", 0.0004, 0.3332, 0.4827], ["C", 0.1667, 0.5, 0.4701], ["C", 0.3333, 0.8333, 0.4701], ["C", 0.1667, 1.0, 0.4701], ["C", 0.3333, 0.3333, 0.4701], ["C", 0.5, 0.6667, 0.4701], ["C", 0.5, 0.1667, 0.4701], ["C", 0.6667, 0.5, 0.4701], ["C", 0.8333, 0.8333, 0.4701], ["C", 0.6667, 1.0, 0.4701], ["C", 0.8333, 0.3333, 0.4701], ["C", 0.0, 0.6667, 0.4701], ["C", 0.0, 0.1667, 0.4701], ["Si", 0.1667, 0.5, 0.4334], ["Si", 0.3333, 0.8333, 0.4334], ["Si", 0.1667, 1.0, 0.4334], ["Si", 0.3333, 0.3333, 0.4334], ["Si", 0.5, 0.6667, 0.4334], ["Si", 0.5, 0.1667, 0.4334], ["Si", 0.6667, 0.5, 0.4334], ["Si", 0.8333, 0.8333, 0.4334], ["Si", 0.6667, 1.0, 0.4334], ["Si", 0.8333, 0.3333, 0.4334], ["Si", 0.0, 0.6667, 0.4334], ["Si", 0.0, 0.1667, 0.4334], ["C", 0.1667, 0.6667, 0.4212], ["C", 0.3333, 0.0, 0.4212], ["C", 0.1667, 0.1667, 0.4212], ["C", 0.3333, 0.5, 0.4212], ["C", 0.5, 0.8333, 0.4212], ["C", 0.5, 0.3333, 0.4212], ["C", 0.6667, 0.6667, 0.4212], ["C", 0.8333, 0.0, 0.4212], ["C", 0.6667, 0.1667, 0.4212], ["C", 0.8333, 0.5, 0.4212], ["C", 0.0, 0.8333, 0.4212], ["C", 0.0, 0.3333, 0.4212], ["Si", 0.1667, 0.6667, 0.3846], ["Si", 0.3333, 0.0, 0.3846], ["Si", 0.1667, 0.1667, 0.3846], ["Si", 0.3333, 0.5, 0.3846], ["Si", 0.5, 0.8333, 0.3846], ["Si", 0.5, 0.3333, 0.3846], ["Si", 0.6667, 0.6667, 0.3846], ["Si", 0.8333, 0.0, 0.3846], ["Si", 0.6667, 0.1667, 0.3846], ["Si", 0.8333, 0.5, 0.3846], ["Si", 0.0, 0.8333, 0.3846], ["Si", 0.0, 0.3333, 0.3846], ["C", 1.0, 0.5, 0.3725], ["C", 0.1667, 0.8333, 0.3725], ["C", 0.0, 0.0, 0.3725], ["C", 0.1667, 0.3333, 0.3725], ["C", 0.3333, 0.6667, 0.3725], ["C", 0.3333, 0.1667, 0.3725], ["C", 0.5, 0.5, 0.3725], ["C", 0.6667, 0.8333, 0.3725], ["C", 0.5, 1.0, 0.3725], ["C", 0.6667, 0.3333, 0.3725], ["C", 0.8333, 0.6667, 0.3725], ["C", 0.8333, 0.1667, 0.3725], ["Si", 1.0, 0.5, 0.3358], ["Si", 0.1667, 0.8333, 0.3358], ["Si", 0.0, 0.0, 0.3358], ["Si", 0.1667, 0.3333, 0.3358], ["Si", 0.3333, 0.6667, 0.3358], ["Si", 0.3333, 0.1667, 0.3358], ["Si", 0.5, 0.5, 0.3358], ["Si", 0.6667, 0.8333, 0.3358], ["Si", 0.5, 1.0, 0.3358], ["Si", 0.6667, 0.3333, 0.3358], ["Si", 0.8333, 0.6667, 0.3358], ["Si", 0.8333, 0.1667, 0.3358], ["C", 0.1667, 0.6667, 0.3236], ["C", 0.3333, 0.0, 0.3236], ["C", 0.1667, 0.1667, 0.3236], ["C", 0.3333, 0.5, 0.3236], ["C", 0.5, 0.8333, 0.3236], ["C", 0.5, 0.3333, 0.3236], ["C", 0.6667, 0.6667, 0.3236], ["C", 0.8333, 0.0, 0.3236], ["C", 0.6667, 0.1667, 0.3236], ["C", 0.8333, 0.5, 0.3236], ["C", 0.0, 0.8333, 0.3236], ["C", 0.0, 0.3333, 0.3236], ["H", 0.1667, 0.6667, 0.3029], ["H", 0.3333, 0.0, 0.3029], ["H", 0.1667, 0.1667, 0.3029], ["H", 0.3333, 0.5, 0.3029], ["H", 0.5, 0.8333, 0.3029], ["H", 0.5, 0.3333, 0.3029], ["H", 0.6667, 0.6667, 0.3029], ["H", 0.8333, 0.0, 0.3029], ["H", 0.6667, 0.1667, 0.3029], ["H", 0.8333, 0.5, 0.3029], ["H", 0.0, 0.8333, 0.3029], ["H", 0.0, 0.3333, 0.3029], ["Si", 0.0001, 0.5013, 0.0066], ["Si", 0.1616, 0.8359, 0.9981], ["Si", 0.0012, 0.0034, 0.9996], ["Si", 0.1718, 0.3381, 0.9983], ["Si", 0.3349, 0.6694, 0.9975], ["Si", 0.333, 0.1668, 0.0079], ["Si", 0.5007, 0.5024, 0.9987], ["Si", 0.6716, 0.8408, 0.9983], ["Si", 0.4971, 0.9982, 0.9983], ["Si", 0.662, 0.329, 0.9993], ["Si", 0.8333, 0.6677, 0.9994], ["Si", 0.8292, 0.1696, 0.9998], ["C", 0.167, 0.6704, 0.0113], ["C", 0.3306, 0.998, 0.0123], ["C", 0.1673, 0.1704, 0.0127], ["C", 0.3346, 0.5029, 0.0113], ["C", 0.4998, 0.8343, 0.0114], ["C", 0.5004, 0.3357, 0.0126], ["C", 0.6669, 0.6682, 0.0115], ["C", 0.8365, 0.0062, 0.0121], ["C", 0.662, 0.1656, 0.0123], ["C", 0.8302, 0.4975, 0.012], ["C", 0.9983, 0.8349, 0.0121], ["C", 0.0027, 0.3347, 0.0119], ["Si", 0.1676, 0.668, 0.0488], ["Si", 0.3329, 0.9987, 0.0492], ["Si", 0.1662, 0.1674, 0.0495], ["Si", 0.3343, 0.5014, 0.048], ["Si", 0.5007, 0.8334, 0.0479], ["Si", 0.5007, 0.3345, 0.0495], ["Si", 0.6665, 0.6678, 0.0481], ["Si", 0.833, 0.0002, 0.0484], ["Si", 0.6654, 0.1655, 0.0485], ["Si", 0.8323, 0.4994, 0.0492], ["Si", 0.9992, 0.8337, 0.0484], ["Si", 0.0007, 0.333, 0.0491], ["C", 0.1667, 0.5, 0.0609], ["C", 0.3333, 0.8333, 0.0609], ["C", 0.1667, 1.0, 0.0609], ["C", 0.3333, 0.3333, 0.0609], ["C", 0.5, 0.6667, 0.0609], ["C", 0.5, 0.1667, 0.0609], ["C", 0.6667, 0.5, 0.0609], ["C", 0.8333, 0.8333, 0.0609], ["C", 0.6667, 1.0, 0.0609], ["C", 0.8333, 0.3333, 0.0609], ["C", 0.0, 0.6667, 0.0609], ["C", 0.0, 0.1667, 0.0609], ["Si", 0.1667, 0.5, 0.0976], ["Si", 0.3333, 0.8333, 0.0976], ["Si", 0.1667, 1.0, 0.0976], ["Si", 0.3333, 0.3333, 0.0976], ["Si", 0.5, 0.6667, 0.0976], ["Si", 0.5, 0.1667, 0.0976], ["Si", 0.6667, 0.5, 0.0976], ["Si", 0.8333, 0.8333, 0.0976], ["Si", 0.6667, 1.0, 0.0976], ["Si", 0.8333, 0.3333, 0.0976], ["Si", 0.0, 0.6667, 0.0976], ["Si", 0.0, 0.1667, 0.0976], ["C", 0.1667, 0.6667, 0.1098], ["C", 0.3333, 0.0, 0.1098], ["C", 0.1667, 0.1667, 0.1098], ["C", 0.3333, 0.5, 0.1098], ["C", 0.5, 0.8333, 0.1098], ["C", 0.5, 0.3333, 0.1098], ["C", 0.6667, 0.6667, 0.1098], ["C", 0.8333, 0.0, 0.1098], ["C", 0.6667, 0.1667, 0.1098], ["C", 0.8333, 0.5, 0.1098], ["C", 0.0, 0.8333, 0.1098], ["C", 0.0, 0.3333, 0.1098], ["Si", 0.1667, 0.6667, 0.1464], ["Si", 0.3333, 0.0, 0.1464], ["Si", 0.1667, 0.1667, 0.1464], ["Si", 0.3333, 0.5, 0.1464], ["Si", 0.5, 0.8333, 0.1464], ["Si", 0.5, 0.3333, 0.1464], ["Si", 0.6667, 0.6667, 0.1464], ["Si", 0.8333, 0.0, 0.1464], ["Si", 0.6667, 0.1667, 0.1464], ["Si", 0.8333, 0.5, 0.1464], ["Si", 0.0, 0.8333, 0.1464], ["Si", 0.0, 0.3333, 0.1464], ["C", 1.0, 0.5, 0.1584], ["C", 0.1667, 0.8333, 0.1584], ["C", 0.0, 0.0, 0.1584], ["C", 0.1667, 0.3333, 0.1584], ["C", 0.3333, 0.6667, 0.1584], ["C", 0.3333, 0.1667, 0.1584], ["C", 0.5, 0.5, 0.1584], ["C", 0.6667, 0.8333, 0.1584], ["C", 0.5, 1.0, 0.1584], ["C", 0.6667, 0.3333, 0.1584], ["C", 0.8333, 0.6667, 0.1584], ["C", 0.8333, 0.1667, 0.1584], ["Si", 1.0, 0.5, 0.1951], ["Si", 0.1667, 0.8333, 0.1951], ["Si", 0.0, 0.0, 0.1951], ["Si", 0.1667, 0.3333, 0.1951], ["Si", 0.3333, 0.6667, 0.1951], ["Si", 0.3333, 0.1667, 0.1951], ["Si", 0.5, 0.5, 0.1951], ["Si", 0.6667, 0.8333, 0.1951], ["Si", 0.5, 1.0, 0.1951], ["Si", 0.6667, 0.3333, 0.1951], ["Si", 0.8333, 0.6667, 0.1951], ["Si", 0.8333, 0.1667, 0.1951], ["C", 0.1667, 0.6667, 0.2074], ["C", 0.3333, 0.0, 0.2074], ["C", 0.1667, 0.1667, 0.2074], ["C", 0.3333, 0.5, 0.2074], ["C", 0.5, 0.8333, 0.2074], ["C", 0.5, 0.3333, 0.2074], ["C", 0.6667, 0.6667, 0.2074], ["C", 0.8333, 0.0, 0.2074], ["C", 0.6667, 0.1667, 0.2074], ["C", 0.8333, 0.5, 0.2074], ["C", 0.0, 0.8333, 0.2074], ["C", 0.0, 0.3333, 0.2074], ["H", 0.1667, 0.6667, 0.2281], ["H", 0.3333, 0.0, 0.2281], ["H", 0.1667, 0.1667, 0.2281], ["H", 0.3333, 0.5, 0.2281], ["H", 0.5, 0.8333, 0.2281], ["H", 0.5, 0.3333, 0.2281], ["H", 0.6667, 0.6667, 0.2281], ["H", 0.8333, 0.0, 0.2281], ["H", 0.6667, 0.1667, 0.2281], ["H", 0.8333, 0.5, 0.2281], ["H", 0.0, 0.8333, 0.2281], ["H", 0.0, 0.3333, 0.2281], ["O", 0.0948, 0.1077, 0.84], ["Sr", 0.89, 0.76, 0.582], ["O", 0.4757, 0.4206, 0.9117], ["O", 0.7436, 0.7059, 0.9178], ["Sr", 0.2981, 0.989, 0.5909], ["O", 0.0299, 0.8933, 0.7877], ["O", 0.7976, 0.9307, 0.7317], ["O", 0.0618, 0.5168, 0.6257], ["O", 0.4844, 0.9992, 0.5638], ["O", 0.7441, 0.9598, 0.8577], ["O", 0.5268, 0.5002, 0.5623], ["O", 0.1725, 0.0983, 0.7326], ["O", 0.3659, 0.2727, 0.7916], ["Sr", 0.2103, 0.6186, 0.8337], ["Sr", 0.9504, 0.639, 0.6471], ["Sr", 0.4321, 0.2313, 0.7502], ["O", 0.7866, 0.7263, 0.6785], ["O", 0.6679, 0.2351, 0.7441], ["Sr", 0.939, 0.5664, 0.8835], ["O", 0.4772, 0.1079, 0.6287], ["O", 0.3249, 0.1752, 0.5646], ["Sr", 0.9238, 0.3323, 0.7625], ["O", 0.172, 0.3672, 0.5642], ["O", 0.0023, 0.99, 0.5622], ["Sr", 0.6103, 0.6902, 0.7107], ["O", 0.3332, 0.8196, 0.7404], ["Sr", 0.8798, 0.956, 0.8185], ["Y", 0.9905, 0.0131, 0.7582], ["O", 0.9747, 0.6451, 0.7299], ["O", 0.8271, 0.192, 0.9692], ["O", 0.1037, 0.7931, 0.9046], ["Sr", 0.5766, 0.9896, 0.7319], ["Y", 0.6718, 0.1723, 0.6517], ["Sr", 0.3024, 0.8281, 0.9324], ["Sr", 0.4104, 0.8146, 0.6613], ["O", 0.4361, 0.2061, 0.8514], ["O", 0.5584, 0.813, 0.6276], ["Sr", 0.5148, 0.3378, 0.5943], ["Sr", 0.6536, 0.7143, 0.8764], ["Sr", 0.8069, 0.8828, 0.6414], ["O", 0.4802, 0.9985, 0.9676], ["O", 0.2791, 0.8634, 0.8433], ["O", 0.1715, 0.8136, 0.6734], ["Sr", 0.1207, 0.7319, 0.769], ["Sr", 0.5778, 0.4966, 0.6561], ["O", 0.1722, 0.3272, 0.9673], ["Sr", 0.081, 0.1712, 0.5918], ["Sr", 0.0284, 0.8582, 0.7043], ["O", 0.8371, 0.6525, 0.9686], ["Sr", 0.9764, 0.1644, 0.9415], ["O", 0.3449, 0.3523, 0.6278], ["Y", 0.5618, 0.3211, 0.8849], ["O", 0.4499, 0.0888, 0.9053], ["O", 0.8469, 0.1652, 0.5645], ["Sr", 0.9741, 0.1751, 0.8704], ["O", 0.1031, 0.5166, 0.7919], ["O", 0.3279, 0.6697, 0.9666], ["Sr", 0.1844, 0.3296, 0.8068], ["O", 0.1397, 0.8077, 0.5635], ["Sr", 0.1789, 0.624, 0.5862], ["O", 0.0239, 0.0223, 0.9688], ["O", 0.7496, 0.3875, 0.9125], ["Sr", 0.2142, 0.0138, 0.8787], ["Sr", 0.7538, 0.4356, 0.7128], ["O", 0.44, 0.7352, 0.8979], ["O", 0.1274, 0.166, 0.9069], ["O", 0.0398, 0.3545, 0.7203], ["Sr", 0.1788, 0.6301, 0.7106], ["O", 0.7391, 0.3902, 0.665], ["Sr", 0.6457, 0.1625, 0.938], ["O", 0.0676, 0.4391, 0.8685], ["O", 0.6317, 0.0219, 0.6838], ["O", 0.6871, 0.8213, 0.5643], ["O", 0.6877, 0.8562, 0.9677], ["O", 0.8283, 0.1491, 0.6274], ["Sr", 0.2966, 0.4738, 0.8849], ["O", 0.5225, 0.4352, 0.718], ["Sr", 0.8932, 0.1259, 0.6987], ["Sr", 0.5211, 0.688, 0.939], ["O", 0.3829, 0.5236, 0.8409], ["O", 0.9802, 0.5042, 0.5618], ["O", 0.0989, 0.1614, 0.6743], ["Y", 0.6836, 0.5078, 0.9389], ["O", 0.3761, 0.6826, 0.5625], ["Sr", 0.4954, 0.9415, 0.8688], ["O", 0.9578, 0.1476, 0.7851], ["O", 0.7042, 0.5203, 0.8616], ["O", 0.5004, 0.4875, 0.9674], ["O", 0.6462, 0.3304, 0.9683], ["Sr", 0.5297, 0.424, 0.8256], ["O", 0.1608, 0.8414, 0.9674], ["O", 0.3561, 0.5818, 0.6835], ["O", 0.0487, 0.9276, 0.6188], ["Sr", 0.857, 0.3421, 0.5945], ["Sr", 0.2539, 0.3315, 0.7092], ["Sr", 0.1676, 0.3942, 0.6496], ["O", 0.6778, 0.3339, 0.5642], ["Sr", 0.2612, 0.0459, 0.817], ["O", 0.7214, 0.6152, 0.6181], ["Sr", 0.5014, 0.6284, 0.5958], ["Sr", 0.65, 0.9862, 0.5914], ["Sr", 0.9763, 0.8399, 0.9372], ["Sr", 0.3168, 0.2448, 0.9416], ["Sr", 0.2336, 0.0718, 0.6503]]}, "structure_after_r2scan": {"lattice_angstrom": [[9.228, 5.328, 0.0], [-9.228, 5.328, 0.0], [0.0, 0.0, 51.614]], "sites_fractional": [["Si", 0.9981, 0.499, 0.5307], ["Si", 0.1639, 0.8261, 0.5317], ["Si", 1.0, 0.0008, 0.5315], ["Si", 0.1683, 0.3432, 0.5325], ["Si", 0.3448, 0.6704, 0.5315], ["Si", 0.3304, 0.1675, 0.5327], ["Si", 0.5027, 0.495, 0.5308], ["Si", 0.672, 0.8312, 0.5322], ["Si", 0.499, 0.0004, 0.5323], ["Si", 0.6663, 0.3285, 0.5322], ["Si", 0.8315, 0.6631, 0.5215], ["Si", 0.8353, 0.164, 0.5322], ["C", 0.1701, 0.6644, 0.5194], ["C", 0.3294, 0.9981, 0.5201], ["C", 0.1662, 0.1703, 0.5201], ["C", 0.3383, 0.5014, 0.519], ["C", 0.5067, 0.8372, 0.5193], ["C", 0.4999, 0.3282, 0.5191], ["C", 0.6654, 0.6645, 0.5177], ["C", 0.8344, 0.9981, 0.519], ["C", 0.6678, 0.1647, 0.5195], ["C", 0.831, 0.4961, 0.5179], ["C", 0.0004, 0.8321, 0.5186], ["C", 0.9988, 0.3333, 0.519], ["Si", 0.1684, 0.6662, 0.4827], ["Si", 0.3329, 0.9997, 0.4831], ["Si", 0.1665, 0.1682, 0.4831], ["Si", 0.3336, 0.4996, 0.4826], ["Si", 0.5019, 0.8349, 0.4828], ["Si", 0.499, 0.3311, 0.4827], ["Si", 0.6652, 0.6665, 0.4811], ["Si", 0.8331, 0.0003, 0.4826], ["Si", 0.6664, 0.1657, 0.4829], ["Si", 0.8324, 0.4978, 0.4811], ["Si", 0.001, 0.8342, 0.4813], ["Si", 0.0001, 0.333, 0.4827], ["C", 0.1667, 0.5, 0.4701], ["C", 0.3333, 0.8333, 0.4701], ["C", 0.1667, 1.0, 0.4701], ["C", 0.3333, 0.3333, 0.4701], ["C", 0.5, 0.6667, 0.4701], ["C", 0.5, 0.1667, 0.4701], ["C", 0.6667, 0.5, 0.4701], ["C", 0.8333, 0.8333, 0.4701], ["C", 0.6667, 1.0, 0.4701], ["C", 0.8333, 0.3333, 0.4701], ["C", 0.0, 0.6667, 0.4701], ["C", 0.0, 0.1667, 0.4701], ["Si", 0.1667, 0.5, 0.4334], ["Si", 0.3333, 0.8333, 0.4334], ["Si", 0.1667, 1.0, 0.4334], ["Si", 0.3333, 0.3333, 0.4334], ["Si", 0.5, 0.6667, 0.4334], ["Si", 0.5, 0.1667, 0.4334], ["Si", 0.6667, 0.5, 0.4334], ["Si", 0.8333, 0.8333, 0.4334], ["Si", 0.6667, 1.0, 0.4334], ["Si", 0.8333, 0.3333, 0.4334], ["Si", 0.0, 0.6667, 0.4334], ["Si", 0.0, 0.1667, 0.4334], ["C", 0.1667, 0.6667, 0.4212], ["C", 0.3333, 0.0, 0.4212], ["C", 0.1667, 0.1667, 0.4212], ["C", 0.3333, 0.5, 0.4212], ["C", 0.5, 0.8333, 0.4212], ["C", 0.5, 0.3333, 0.4212], ["C", 0.6667, 0.6667, 0.4212], ["C", 0.8333, 0.0, 0.4212], ["C", 0.6667, 0.1667, 0.4212], ["C", 0.8333, 0.5, 0.4212], ["C", 0.0, 0.8333, 0.4212], ["C", 0.0, 0.3333, 0.4212], ["Si", 0.1667, 0.6667, 0.3846], ["Si", 0.3333, 0.0, 0.3846], ["Si", 0.1667, 0.1667, 0.3846], ["Si", 0.3333, 0.5, 0.3846], ["Si", 0.5, 0.8333, 0.3846], ["Si", 0.5, 0.3333, 0.3846], ["Si", 0.6667, 0.6667, 0.3846], ["Si", 0.8333, 0.0, 0.3846], ["Si", 0.6667, 0.1667, 0.3846], ["Si", 0.8333, 0.5, 0.3846], ["Si", 0.0, 0.8333, 0.3846], ["Si", 0.0, 0.3333, 0.3846], ["C", 1.0, 0.5, 0.3725], ["C", 0.1667, 0.8333, 0.3725], ["C", 0.0, 0.0, 0.3725], ["C", 0.1667, 0.3333, 0.3725], ["C", 0.3333, 0.6667, 0.3725], ["C", 0.3333, 0.1667, 0.3725], ["C", 0.5, 0.5, 0.3725], ["C", 0.6667, 0.8333, 0.3725], ["C", 0.5, 1.0, 0.3725], ["C", 0.6667, 0.3333, 0.3725], ["C", 0.8333, 0.6667, 0.3725], ["C", 0.8333, 0.1667, 0.3725], ["Si", 1.0, 0.5, 0.3358], ["Si", 0.1667, 0.8333, 0.3358], ["Si", 0.0, 0.0, 0.3358], ["Si", 0.1667, 0.3333, 0.3358], ["Si", 0.3333, 0.6667, 0.3358], ["Si", 0.3333, 0.1667, 0.3358], ["Si", 0.5, 0.5, 0.3358], ["Si", 0.6667, 0.8333, 0.3358], ["Si", 0.5, 1.0, 0.3358], ["Si", 0.6667, 0.3333, 0.3358], ["Si", 0.8333, 0.6667, 0.3358], ["Si", 0.8333, 0.1667, 0.3358], ["C", 0.1667, 0.6667, 0.3236], ["C", 0.3333, 0.0, 0.3236], ["C", 0.1667, 0.1667, 0.3236], ["C", 0.3333, 0.5, 0.3236], ["C", 0.5, 0.8333, 0.3236], ["C", 0.5, 0.3333, 0.3236], ["C", 0.6667, 0.6667, 0.3236], ["C", 0.8333, 0.0, 0.3236], ["C", 0.6667, 0.1667, 0.3236], ["C", 0.8333, 0.5, 0.3236], ["C", 0.0, 0.8333, 0.3236], ["C", 0.0, 0.3333, 0.3236], ["H", 0.1667, 0.6667, 0.3029], ["H", 0.3333, 0.0, 0.3029], ["H", 0.1667, 0.1667, 0.3029], ["H", 0.3333, 0.5, 0.3029], ["H", 0.5, 0.8333, 0.3029], ["H", 0.5, 0.3333, 0.3029], ["H", 0.6667, 0.6667, 0.3029], ["H", 0.8333, 0.0, 0.3029], ["H", 0.6667, 0.1667, 0.3029], ["H", 0.8333, 0.5, 0.3029], ["H", 0.0, 0.8333, 0.3029], ["H", 0.0, 0.3333, 0.3029], ["Si", 0.9994, 0.5004, 0.0063], ["Si", 0.1605, 0.8366, 0.998], ["Si", 0.9996, 0.0039, 0.9988], ["Si", 0.1743, 0.3392, 0.9988], ["Si", 0.3334, 0.6678, 0.9978], ["Si", 0.3326, 0.1654, 0.0086], ["Si", 0.5004, 0.5007, 0.9988], ["Si", 0.669, 0.8378, 0.9979], ["Si", 0.4953, 0.9962, 0.9986], ["Si", 0.6607, 0.3257, 0.9993], ["Si", 0.8323, 0.6658, 0.999], ["Si", 0.8289, 0.1667, 0.9997], ["C", 0.1661, 0.6701, 0.0111], ["C", 0.3298, 0.9969, 0.0125], ["C", 0.1667, 0.1692, 0.0125], ["C", 0.3356, 0.5032, 0.0116], ["C", 0.4988, 0.8329, 0.0113], ["C", 0.5, 0.3342, 0.0127], ["C", 0.6666, 0.667, 0.0112], ["C", 0.8344, 0.0034, 0.0118], ["C", 0.6621, 0.1635, 0.0122], ["C", 0.8293, 0.4961, 0.0118], ["C", 0.9967, 0.8347, 0.0115], ["C", 0.0024, 0.3338, 0.0116], ["Si", 0.167, 0.6678, 0.0487], ["Si", 0.3326, 0.9984, 0.0494], ["Si", 0.166, 0.167, 0.0495], ["Si", 0.3346, 0.5015, 0.0481], ["Si", 0.5006, 0.8331, 0.0478], ["Si", 0.5006, 0.3341, 0.0496], ["Si", 0.6664, 0.6677, 0.0478], ["Si", 0.8325, 0.9994, 0.0481], ["Si", 0.6655, 0.165, 0.0484], ["Si", 0.8322, 0.499, 0.0491], ["Si", 0.9985, 0.8335, 0.0481], ["Si", 0.0007, 0.3332, 0.049], ["C", 0.1667, 0.5, 0.0609], ["C", 0.3333, 0.8333, 0.0609], ["C", 0.1667, 1.0, 0.0609], ["C", 0.3333, 0.3333, 0.0609], ["C", 0.5, 0.6667, 0.0609], ["C", 0.5, 0.1667, 0.0609], ["C", 0.6667, 0.5, 0.0609], ["C", 0.8333, 0.8333, 0.0609], ["C", 0.6667, 1.0, 0.0609], ["C", 0.8333, 0.3333, 0.0609], ["C", 0.0, 0.6667, 0.0609], ["C", 0.0, 0.1667, 0.0609], ["Si", 0.1667, 0.5, 0.0976], ["Si", 0.3333, 0.8333, 0.0976], ["Si", 0.1667, 1.0, 0.0976], ["Si", 0.3333, 0.3333, 0.0976], ["Si", 0.5, 0.6667, 0.0976], ["Si", 0.5, 0.1667, 0.0976], ["Si", 0.6667, 0.5, 0.0976], ["Si", 0.8333, 0.8333, 0.0976], ["Si", 0.6667, 1.0, 0.0976], ["Si", 0.8333, 0.3333, 0.0976], ["Si", 0.0, 0.6667, 0.0976], ["Si", 0.0, 0.1667, 0.0976], ["C", 0.1667, 0.6667, 0.1098], ["C", 0.3333, 0.0, 0.1098], ["C", 0.1667, 0.1667, 0.1098], ["C", 0.3333, 0.5, 0.1098], ["C", 0.5, 0.8333, 0.1098], ["C", 0.5, 0.3333, 0.1098], ["C", 0.6667, 0.6667, 0.1098], ["C", 0.8333, 0.0, 0.1098], ["C", 0.6667, 0.1667, 0.1098], ["C", 0.8333, 0.5, 0.1098], ["C", 0.0, 0.8333, 0.1098], ["C", 0.0, 0.3333, 0.1098], ["Si", 0.1667, 0.6667, 0.1464], ["Si", 0.3333, 0.0, 0.1464], ["Si", 0.1667, 0.1667, 0.1464], ["Si", 0.3333, 0.5, 0.1464], ["Si", 0.5, 0.8333, 0.1464], ["Si", 0.5, 0.3333, 0.1464], ["Si", 0.6667, 0.6667, 0.1464], ["Si", 0.8333, 0.0, 0.1464], ["Si", 0.6667, 0.1667, 0.1464], ["Si", 0.8333, 0.5, 0.1464], ["Si", 0.0, 0.8333, 0.1464], ["Si", 0.0, 0.3333, 0.1464], ["C", 1.0, 0.5, 0.1584], ["C", 0.1667, 0.8333, 0.1584], ["C", 0.0, 0.0, 0.1584], ["C", 0.1667, 0.3333, 0.1584], ["C", 0.3333, 0.6667, 0.1584], ["C", 0.3333, 0.1667, 0.1584], ["C", 0.5, 0.5, 0.1584], ["C", 0.6667, 0.8333, 0.1584], ["C", 0.5, 1.0, 0.1584], ["C", 0.6667, 0.3333, 0.1584], ["C", 0.8333, 0.6667, 0.1584], ["C", 0.8333, 0.1667, 0.1584], ["Si", 1.0, 0.5, 0.1951], ["Si", 0.1667, 0.8333, 0.1951], ["Si", 0.0, 0.0, 0.1951], ["Si", 0.1667, 0.3333, 0.1951], ["Si", 0.3333, 0.6667, 0.1951], ["Si", 0.3333, 0.1667, 0.1951], ["Si", 0.5, 0.5, 0.1951], ["Si", 0.6667, 0.8333, 0.1951], ["Si", 0.5, 1.0, 0.1951], ["Si", 0.6667, 0.3333, 0.1951], ["Si", 0.8333, 0.6667, 0.1951], ["Si", 0.8333, 0.1667, 0.1951], ["C", 0.1667, 0.6667, 0.2074], ["C", 0.3333, 0.0, 0.2074], ["C", 0.1667, 0.1667, 0.2074], ["C", 0.3333, 0.5, 0.2074], ["C", 0.5, 0.8333, 0.2074], ["C", 0.5, 0.3333, 0.2074], ["C", 0.6667, 0.6667, 0.2074], ["C", 0.8333, 0.0, 0.2074], ["C", 0.6667, 0.1667, 0.2074], ["C", 0.8333, 0.5, 0.2074], ["C", 0.0, 0.8333, 0.2074], ["C", 0.0, 0.3333, 0.2074], ["H", 0.1667, 0.6667, 0.2281], ["H", 0.3333, 0.0, 0.2281], ["H", 0.1667, 0.1667, 0.2281], ["H", 0.3333, 0.5, 0.2281], ["H", 0.5, 0.8333, 0.2281], ["H", 0.5, 0.3333, 0.2281], ["H", 0.6667, 0.6667, 0.2281], ["H", 0.8333, 0.0, 0.2281], ["H", 0.6667, 0.1667, 0.2281], ["H", 0.8333, 0.5, 0.2281], ["H", 0.0, 0.8333, 0.2281], ["H", 0.0, 0.3333, 0.2281], ["O", 0.0738, 0.0834, 0.8394], ["Sr", 0.8842, 0.749, 0.5811], ["O", 0.4693, 0.3853, 0.9127], ["O", 0.7344, 0.6872, 0.9175], ["Sr", 0.302, 0.9836, 0.5904], ["O", 0.0167, 0.8718, 0.7869], ["O", 0.7902, 0.9008, 0.7308], ["O", 0.053, 0.5015, 0.6255], ["O", 0.4899, 0.0029, 0.5638], ["O", 0.7285, 0.9285, 0.8571], ["O", 0.5273, 0.4983, 0.5615], ["O", 0.1573, 0.0723, 0.7312], ["O", 0.3479, 0.2442, 0.7917], ["Sr", 0.1911, 0.5893, 0.8347], ["Sr", 0.924, 0.6108, 0.6462], ["Sr", 0.4141, 0.2074, 0.7501], ["O", 0.7646, 0.6994, 0.6782], ["O", 0.647, 0.2083, 0.7435], ["Sr", 0.9334, 0.5463, 0.8847], ["O", 0.4307, 0.0462, 0.6338], ["O", 0.3249, 0.174, 0.5647], ["Sr", 0.9082, 0.3134, 0.7619], ["O", 0.1698, 0.3692, 0.5637], ["O", 0.0005, 0.9852, 0.5626], ["Sr", 0.5846, 0.6643, 0.7102], ["O", 0.318, 0.7864, 0.7396], ["Sr", 0.8609, 0.9327, 0.8175], ["Y", 0.98, 0.9941, 0.7578], ["O", 0.9536, 0.6049, 0.7312], ["O", 0.8293, 0.1849, 0.9689], ["O", 0.0931, 0.7764, 0.9057], ["Sr", 0.5609, 0.9635, 0.7321], ["Y", 0.6416, 0.1408, 0.6525], ["Sr", 0.2926, 0.8159, 0.9337], ["Sr", 0.3906, 0.7906, 0.6598], ["O", 0.4146, 0.1885, 0.8527], ["O", 0.5444, 0.7914, 0.6272], ["Sr", 0.525, 0.3445, 0.593], ["Sr", 0.6447, 0.6859, 0.8764], ["Sr", 0.7884, 0.8549, 0.6405], ["O", 0.4725, 0.9927, 0.9679], ["O", 0.2627, 0.837, 0.8435], ["O", 0.1358, 0.7732, 0.6752], ["Sr", 0.1095, 0.7065, 0.7695], ["Sr", 0.5532, 0.4775, 0.6552], ["O", 0.1859, 0.3349, 0.9677], ["Sr", 0.1166, 0.1793, 0.5901], ["Sr", 0.9902, 0.813, 0.7067], ["O", 0.8353, 0.6472, 0.9681], ["Sr", 0.9983, 0.1996, 0.9407], ["O", 0.3378, 0.3595, 0.6224], ["Y", 0.5571, 0.2921, 0.8855], ["O", 0.454, 0.0578, 0.9037], ["O", 0.8405, 0.156, 0.5636], ["Sr", 0.9551, 0.141, 0.8715], ["O", 0.0866, 0.4925, 0.7923], ["O", 0.3233, 0.6643, 0.9668], ["Sr", 0.1674, 0.3038, 0.8072], ["O", 0.1393, 0.8066, 0.5632], ["Sr", 0.1711, 0.6216, 0.5867], ["O", 0.0217, 0.0309, 0.9679], ["O", 0.7478, 0.3695, 0.9131], ["Sr", 0.2084, 0.9937, 0.8796], ["Sr", 0.7286, 0.4056, 0.7121], ["O", 0.4291, 0.6952, 0.8961], ["O", 0.1194, 0.1408, 0.9075], ["O", 0.022, 0.3243, 0.7195], ["Sr", 0.1595, 0.6017, 0.7099], ["O", 0.7053, 0.3608, 0.6639], ["Sr", 0.6447, 0.1446, 0.9388], ["O", 0.0546, 0.4067, 0.8702], ["O", 0.6133, 0.9918, 0.6844], ["O", 0.6845, 0.8117, 0.5634], ["O", 0.6787, 0.8476, 0.9671], ["O", 0.7971, 0.1323, 0.6272], ["Sr", 0.2874, 0.4345, 0.8839], ["O", 0.5019, 0.4108, 0.7177], ["Sr", 0.878, 0.0962, 0.6976], ["Sr", 0.512, 0.6721, 0.9392], ["O", 0.3601, 0.4899, 0.8392], ["O", 0.9766, 0.5035, 0.5615], ["O", 0.0854, 0.1432, 0.672], ["Y", 0.6807, 0.493, 0.9391], ["O", 0.369, 0.6844, 0.5626], ["Sr", 0.4805, 0.9031, 0.869], ["O", 0.9415, 0.1263, 0.7839], ["O", 0.6932, 0.49, 0.8617], ["O", 0.501, 0.4817, 0.9675], ["O", 0.6408, 0.3183, 0.9682], ["Sr", 0.5142, 0.3966, 0.8258], ["O", 0.1596, 0.8489, 0.9671], ["O", 0.3418, 0.5557, 0.6821], ["O", 0.0267, 0.8834, 0.6202], ["Sr", 0.856, 0.3277, 0.5933], ["Sr", 0.235, 0.3037, 0.7081], ["Sr", 0.1572, 0.3765, 0.6485], ["O", 0.6799, 0.3327, 0.5635], ["Sr", 0.2418, 0.0208, 0.8178], ["O", 0.705, 0.5929, 0.6174], ["Sr", 0.4776, 0.6077, 0.5948], ["Sr", 0.6471, 0.9691, 0.5903], ["Sr", 0.9654, 0.8407, 0.9371], ["Sr", 0.3139, 0.2236, 0.9451], ["Sr", 0.1984, 0.0101, 0.6535]]}, "definitions": "The barrier for holes is the channel's valence edge less the insulator's, and that for electrons is the insulator's conduction edge less the channel's. By our own rule, the glass's valence edge passes over one filled level for every 20 anions, which in oxides usually puts it 0.2 to 0.7 eV under the highest, and with nitrogen can put it further. Its conduction edge passes over up to as many empty levels that are spread over fewer than ten atoms.", "run_times": ["r²SCAN and HSE06 on the channel's crystal (8 atoms): 8 s on 16 vCPUs (Intel Xeon).", "melt, quench and vibrations of the glass with PET-MAD, 6 runs (92 atoms): 932 to 1,535 s each on 4 vCPUs (AMD EPYC, Intel Xeon).", "r²SCAN relaxation of the glass in the DFT code, 6 runs (92 atoms): 457 to 1,590 s each on 16 vCPUs (Intel Xeon).", "levels of the glass in the DFT code, once with HSE06 and twice with dielectric-dependent PBE0, 6 runs (92 atoms): 335 to 701 s each on 16 vCPUs (Intel Xeon).", "melt and quench of the insulator on the channel with PET-MAD, 10 runs (272 atoms): 729 to 3,270 s each on 16 vCPUs (AMD EPYC, Intel Xeon).", "r²SCAN relaxation of the stack in the DFT code, 10 runs (368 atoms): 318 to 1,386 s each on 16 vCPUs (Intel Xeon)."]}